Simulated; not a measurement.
{"formula": "RbH3P2O6", "space_group": "P-1", "property": "band gap under pressure", "method": {"name": "r²SCAN, from cells of slightly less and more volume with the shape and atoms relaxed, at 0 K", "program": "dft", "known_error": "In our tests of r²SCAN on nine mostly stiff crystals without moments, the gap's dE/d ln V was on average 1.0 eV from the measured one and its dE/dP 7 meV per GPa, though a soft crystal's error per GPa can be many times that."}, "notes": ["The remaining notes are on the crystal's structure and ground state.", "The gap in r²SCAN is typically 20 to 30% too narrow, by our tests."], "values": {"gap_slope_with_pressure_meV_per_GPa": 182, "gap_slope_with_log_volume_eV": -3.76, "least_direct_gap_slope_with_log_volume_eV": -2.32, "hydrostatic_bulk_modulus_GPa": 20.7}, "structure": {"cell": {"a": 7.286, "b": 7.375, "c": 7.625, "alpha": 89.74, "beta": 64.16, "gamma": 62.88}, "sites": [["Rb", "2i", 0.0365, 0.3159, 0.2742], ["H", "2i", 0.1001, 0.8056, 0.2789], ["H", "2i", 0.3427, 0.2298, 0.8391], ["H", "2i", 0.4518, 0.7066, 0.6674], ["P", "2i", 0.3337, 0.0333, 0.63], ["P", "2i", 0.4657, 0.5672, 0.1461], ["O", "2i", 0.1326, 0.205, 0.6125], ["O", "2i", 0.2566, 0.8011, 0.2109], ["O", "2i", 0.3159, 0.4305, 0.8844], ["O", "2i", 0.3261, 0.8268, 0.6334], ["O", "2i", 0.3502, 0.0856, 0.8185], ["O", "2i", 0.3835, 0.447, 0.2943]], "relaxed_in": "r²SCAN", "starting_structure": "a calculated one from the Materials Project"}, "ground_state": {"method": "r²SCAN", "program": "dft", "energy_above_hull_meV_per_atom": 42, "band_gap_eV": 6.42, "magnetic_order": "none"}, "notes_on_the_results": {"notes": ["With 2% less and more volume (steps of 0.02 in ln V), and the shape and atoms relaxed, the pressure changes by +0.44 and −0.39 GPa, which is a bulk modulus of 20.7 GPa. Each 1% of volume changes a by 0.25%, b by 0.39% and c by 0.30%, and the angles too.", "The r²SCAN gap changes by +74 meV when squeezed and by −76 meV when stretched, so dE/d ln V is −3.76 eV and dE/dP is 181.7 meV per GPa.", "The least direct gap changes by +44 meV when squeezed and by −48 meV when stretched, so its dE/d ln V is −2.32 eV and its dE/dP is 112.2 meV per GPa."]}, "run_times": {"this_property": ["r²SCAN relaxation in a fixed cell, 11 runs (24 atoms, 5×5×5 k-mesh): from 23 s (4 steps) to 53 s (9 steps) on 16 vCPUs (AMD EPYC), summing to 6.6 min.", "r²SCAN single point with band energies, 3 runs (24 atoms, 36 k-points, bands at 38 k-points): 8 to 12 s each on 16 vCPUs (AMD EPYC), summing to 31 s.", "Together these used 1.9 vCPU-hours."]}}